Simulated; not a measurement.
{"formula": "CuMoO4", "space_group": "P2/c", "property": "Bader charges", "method": {"name": "r²SCAN+U (U = 3 eV on Cu and 2.7 eV on Mo), with Bader's analysis of the density", "program": "our DFT code", "known_error": "In our tests on over 100 crystals, our DFT code's and VASP's mean charges of an element differed by 0.01 e in the median, and by about 0.3 e at most, in perchlorates, where our DFT code's match a calculation with all the electrons."}, "notes": ["Sites are numbered by element in the order of the structure's list, and are given only where an element's atoms differ by 0.05 e or more.", "A Bader charge is not an oxidation state: in a salt it's usually smaller, and in an alloy it also counts how the atoms share the space.", "Our own script averages the atoms' charges, and gives any maximum of the density on a bond between two like atoms of a non-metal or metalloid to those atoms.", "The remaining notes are on the crystal's structure and ground state.", "In our tests on ten oxides and oxychlorides of divalent Cu, the gap in r²SCAN with a U missed measured ones by 0.4 eV on average, and was from 1.0 too narrow to 0.4 too wide.", "r²SCAN+U can choose the wrong magnetic order, or give one to a crystal that really has none."], "caution": "The crystal's structure or ground state is in some doubt; see the notes after the results.", "values": {"mean_charges_e": {"Cu": 1.35, "Mo": 2.89, "O": -1.06}, "charges_of_unlike_sites_e": {"O1": -1.03, "O2": -1.09}, "mean_basin_volumes_Å3": {"Cu": 8.9, "Mo": 8.7, "O": 11.9}}, "structure": {"cell": {"a": 4.651, "b": 5.832, "c": 4.818, "beta": 92.09}, "sites": [["Cu", "2e", 0, 0.1748, 0.25], ["Mo", "2f", 0.5, 0.6829, 0.25], ["O", "4g", 0.2408, 0.1335, 0.5783], ["O", "4g", 0.2836, 0.3947, 0.0566]], "relaxed_in": "r²SCAN+U (U = 3 eV on Cu and 2.7 eV on Mo)", "starting_structure": "a calculated one from the Open Quantum Materials Database"}, "ground_state": {"method": "r²SCAN+U", "program": "our DFT code", "energy_above_hull_meV_per_atom": 17, "magnetic_order": "antiferromagnetic"}, "notes_on_the_results": {"notes": ["The remaining notes are on the crystal's structure and ground state.", "The crystal lies 17 meV per atom above another structure of this formula, a measured one (COD 1535336) in space group P-1."]}, "run_times": {"this_property": ["Our DFT code, r²SCAN+U single point with Bader charges (24 atoms, 150 k-points, spin-polarised): 29 s on 16 vCPUs (AMD EPYC)."]}}